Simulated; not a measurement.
{"formula": "Ti4GeN2S", "space_group": "P-6m2", "property": "plasma frequency and Fermi velocity", "method": {"name": "r²SCAN", "program": "The DFT code and BoltzTraP2 26.3.1", "known_error": "In our tests on 28 metals, its plasma frequencies missed the measured ones by 13% in the median and were mostly too high, most of all in the magnets Fe and FeSn, at 1.7 and 2.6 times the measured."}, "notes": ["BoltzTraP2 interpolated the bands from 192 irreducible k-points. The sums over the Fermi surface are at 300 K, without spin–orbit coupling. The plasma frequency is Drude's, unscreened. All electrons are taken to have one mean free path λ, which isn't calculated. Correlations that make electrons heavier are left out."], "structure": {"cell": {"a": 3.125, "c": 11.81}, "sites": [["Ti", "2g", 0, 0, 0.3557], ["Ti", "2h", "1/3", "2/3", 0.1715], ["Ge", "1a", 0, 0, 0], ["N", "2i", "2/3", "1/3", 0.2623], ["S", "1d", "1/3", "2/3", 0.5]], "relaxed_in": "r²SCAN", "starting_structure": "a calculated one from the Open Quantum Materials Database"}, "values": {"plasma_frequency_eV": 4.5, "rms_fermi_velocity_1e5_m_per_s": 4.1, "resistivity_times_mean_free_path_1e-16_ohm_m2": 11.3, "lowest_plasma_frequency_eV": 2.82, "highest_plasma_frequency_eV": 5.13, "resistivity_times_mean_free_path_along_best_axis_1e-16_ohm_m2": 8.84, "resistivity_times_mean_free_path_along_worst_axis_1e-16_ohm_m2": 26.2}, "ground_state": {"method": "r²SCAN", "program": "dft", "energy_above_hull_meV_per_atom": 41, "magnetic_order": "none"}, "notes_on_the_results": {"notes": ["The plasma frequency is 5.13 eV in the ab plane and 2.82 along c, with a root mean square of 4.50. On their own k-mesh, these sums have 0.57 states per eV and atom at the Fermi level.", "The resistivity times λ is 8.84 × 10⁻¹⁶ Ω m² in the ab plane and 26.2 along c, with a harmonic mean of 11.3."]}, "run_times": {"this_property": ["r²SCAN single point with band energies, 2 runs (8 atoms, 676 k-points): 17 s (bands at 81 k-points) and 21 s (bands at 192 k-points) on 4 vCPUs (AMD EPYC).", "r²SCAN single point with band energies (8 atoms, 676 k-points, bands at 320 k-points): 12 s on 16 vCPUs (AMD EPYC).", "BoltzTraP2, band interpolation and Boltzmann transport, 2 runs (8 atoms, 6 bands): 7 s (81 irreducible k-points) and 7 s (192 irreducible k-points) on 4 vCPUs (AMD EPYC).", "Together these used 6.7 vCPU-minutes."]}}